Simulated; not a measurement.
{"formula": "LiTl2AcCl6", "space_group": "P2_1/c", "property": "Bader charges", "method": {"name": "r²SCAN+rVV10, with Bader's analysis of the density", "program": "our DFT code", "known_error": "In our tests on over 100 crystals, our DFT code's and VASP's mean charges of an element differed by 0.01 e in the median, and by about 0.3 e at most, in perchlorates, where our DFT code's match a calculation with all the electrons."}, "notes": ["A Bader charge is not an oxidation state: in a salt it's usually smaller, and in an alloy it also counts how the atoms share the space.", "Our own script averages the atoms' charges, and gives any maximum of the density on a bond between two like atoms of a non-metal or metalloid to those atoms.", "The values leave out spin–orbit coupling.", "The remaining notes are on the crystal's structure and ground state.", "Without spin–orbit coupling, the gap in r²SCAN+rVV10 of a halide of Tl or Pb is typically about 10% too narrow.", "With spin–orbit coupling a gap in r²SCAN+rVV10 is usually too narrow, so it needn't be nearer the real one than the gap without."], "structure": {"cell": {"a": 7.202, "b": 7.614, "c": 12.634, "beta": 124.21}, "sites": [["Li", "2a", 0, 0, 0], ["Tl", "4e", 0.2248, 0.0725, 0.7479], ["Ac", "2d", 0.5, 0, 0.5], ["Cl", "4e", 0.127, 0.2063, 0.4527], ["Cl", "4e", 0.2497, 0.683, 0.4532], ["Cl", "4e", 0.3312, 0.0187, 0.2339]], "relaxed_in": "r²SCAN+rVV10", "starting_structure": "a calculated one from the Alexandria database"}, "values": {"mean_charges_e": {"Li": 0.92, "Tl": 0.75, "Ac": 2.24, "Cl": -0.78}, "mean_basin_volumes_Å3": {"Li": 3.8, "Tl": 31.4, "Ac": 23.9, "Cl": 32.7}}, "ground_state": {"method": "r²SCAN+rVV10", "program": "our DFT code", "energy_above_hull_meV_per_atom": 86, "magnetic_order": "none"}, "run_times": {"this_property": ["Our DFT code, r²SCAN+rVV10 single point with Bader charges (20 atoms, 72 k-points): 34 s on 16 vCPUs (Intel Xeon)."]}}